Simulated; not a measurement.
{"formula": "La3Co2Ge3", "space_group": "Cmcm", "property": "electric field gradients and quadrupole couplings", "method": {"name": "r²SCAN", "program": "dft", "known_error": "In our tests on 74 crystals, none a known magnet or with a U, 83 quadrupole couplings lay typically 10% from the measured ones, but small ones can be far off, and in four salts with nearly degenerate d orbitals Fe's Mössbauer splittings were mostly 1.6 to 3 times too large."}, "notes": ["The gradients are for atoms at rest. Vzz is the tensor's principal value of largest size. A coupling is the size of eQVzz/h, for the isotope's tabulated quadrupole moment Q (Stone, IAEA, INDC(NDS)-0833, 2021). A site's number counts its element's sites in the structure's order.", "At La1, La2, Ge1 and Ge2, a coarser mesh of k-points may change the gradient by up to a quarter, or by 0.04 × 10²¹ V/m² where it is small.", "The gradients are those of the magnetic state, whose order, uneven filling of the orbitals or slight distortion can give a site a gradient or an asymmetry that the structure's symmetry forbids. Where it makes a site's atoms differ, the largest is given. An NQR line leaves out the hyperfine field of that order, which would split it.", "The remaining notes are on the crystal's structure and ground state.", "r²SCAN puts the magnetic metals Cr, Fe and Co too low in energy beside many of their compounds, so one that has been made can seem unstable, most of all where that element is among its competing phases.", "r²SCAN can give a metal moments that are too large, or that the real one lacks, and can choose the wrong order."], "caution": "Some of these results are doubtful; see the notes after them.", "values": {"sites": {"La1": {"Vzz_1e21_V_per_m2": -11.8, "asymmetry": 0.26, "isotope": "139La", "quadrupole_coupling_size_MHz": 58.8, "highest_NQR_line_MHz": 12.5}, "La2": {"Vzz_1e21_V_per_m2": 7.12, "asymmetry": 0.85, "isotope": "139La", "quadrupole_coupling_size_MHz": 35.5, "highest_NQR_line_MHz": 7.01}, "Co": {"Vzz_1e21_V_per_m2": 3.5, "asymmetry": 0.91, "Vzz_axis": "at 24° to its shortest bond (to Ge)", "isotope": "59Co", "quadrupole_coupling_size_MHz": 35.6, "highest_NQR_line_MHz": 6.94}, "Ge1": {"Vzz_1e21_V_per_m2": -4.85, "asymmetry": 0.55, "isotope": "73Ge", "quadrupole_coupling_size_MHz": 23.0, "highest_NQR_line_MHz": 3.73}, "Ge2": {"Vzz_1e21_V_per_m2": 7.31, "asymmetry": 0.3, "isotope": "73Ge", "quadrupole_coupling_size_MHz": 34.6, "highest_NQR_line_MHz": 5.73}}}, "structure": {"cell": {"a": 4.275, "b": 11.652, "c": 14.547}, "sites": [["La", "4c", 0, 0.1341, 0.25], ["La", "8f", 0, 0.4182, 0.1076], ["Co", "8f", 0, 0.272, 0.5828], ["Ge", "4c", 0, 0.8265, 0.25], ["Ge", "8f", 0, 0.1391, 0.045]], "relaxed_in": "r²SCAN", "starting_structure": "a guess, made by putting other elements into another crystal's structure, and relaxing or resizing it with learned potentials"}, "ground_state": {"method": "r²SCAN", "program": "dft", "energy_above_hull_meV_per_atom": 98, "magnetic_order": "antiferromagnetic"}, "notes_on_the_results": {"notes": ["By Löwdin's projections, Co's d orbitals hold 7.74 electrons, and dxy + dx²−y² − (dxz + dyz)/2 − dz² is +0.12, with z along the axis of Vzz. These counts move charge from anions to cations, so they compare only between sites with like neighbours, and to about 0.03 electron. A positive imbalance makes Vzz more positive, but uneven p orbitals, which aren't counted, often outweigh it.", "Where the asymmetry is near 1, Vzz's sign and axis say little.", "The remaining notes are on the crystal's structure and ground state.", "A non-collinear magnetic order, of which none was calculated, is likely to be lower.", "In its magnetic order, a distortion strains the crystal by up to 0.2% and shifts atoms by up to 0.07 Å, which is averaged out in the structure that is given."]}, "run_times": {"this_property": ["r²SCAN single point with electric field gradients, 2 runs (32 atoms, spin-polarised): 2.4 min (90 k-points) and 4.5 min (140 k-points) on 16 vCPUs (AMD EPYC).", "r²SCAN single point (32 atoms, 144 k-points, spin-polarised): 9.6 min on 16 vCPUs (Intel Xeon).", "Together these used 4.4 vCPU-hours."]}}